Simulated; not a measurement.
{"formula": "Li3Cr3GeO8", "space_group": "R-3m", "property": "band gap", "method": {"name": "HSE06, without phonons or spin–orbit coupling", "program": "dft", "known_error": "In our tests on 44 magnetic insulators of 3d metals, HSE06 missed the measured gap, mostly an edge of absorption, by 0.7 eV on average, and was usually too wide."}, "notes": ["Whether the gap is direct is judged in the zone of the magnetic cell, which is twice as large as the crystal's primitive cell and folds its bands.", "Excitations within a partly filled d shell can absorb light far below this gap.", "The remaining notes are on the crystal's structure and ground state.", "r²SCAN+U can choose the wrong magnetic order, or give one to a crystal that really has none."], "caution": "The crystal's structure or ground state is in some doubt; see the notes after the results.", "structure": {"cell": {"a": 5.802, "c": 14.484}, "sites": [["Li", "9d", 0.5, 0, 0.5], ["Cr", "9e", 0.5, 0, 0], ["Ge", "3a", 0, 0, 0], ["O", "6c", 0, 0, 0.2587], ["O", "18h", 0.1581, 0.8419, 0.0714]], "relaxed_in": "r²SCAN+U (U = 1 eV on Cr)", "starting_structure": "a calculated one from the Alexandria database"}, "values": {"band_gap_eV": 4.99, "gap_type": "indirect", "least_direct_gap_eV": 5.05, "sizes_of_the_largest_moments_within_atomic_spheres_μB": {"Cr": 2.46}}, "ground_state": {"method": "r²SCAN+U", "program": "dft", "energy_above_hull_meV_per_atom": 22, "band_gap_eV": 3.49, "magnetic_order": "antiferromagnetic", "kind_of_order_is_decided_in_this_method": false}, "notes_on_the_results": {"notes": ["The remaining notes are on the crystal's structure and ground state.", "The magnetic order is undecided, since the lowest states are too close to rank with confidence.", "In rougher runs, whose k-points may differ, another magnetic order lies only 0.8 meV per Cr above the one that is given, and has a gap in r²SCAN+U that is about 0.3 eV narrower.", "A non-collinear magnetic order, of which none was calculated, is likely to be lower.", "In its magnetic order, a distortion shifts atoms by up to 0.02 Å, which is averaged out in the structure that is given."]}, "run_times": {"this_property": ["HSE06 single point with band energies (30 atoms, 24 k-points, bands at 6 k-points, spin-polarised): 46 s on 16 vCPUs (AMD EPYC)."]}}